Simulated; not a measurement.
{"formula": "BaBi2Ta2O9", "space_group": "I4/mmm", "property": "phonon spectrum", "method": {"name": "harmonic phonons by finite displacements in r²SCAN", "program": "Our DFT code for the forces and phonopy 4.13 for the interpolation, with our own scripts for the force constants and sums", "known_error": "In our tests of r²SCAN, 11 of 136 crystals with a measured structure had an imaginary mode, and in 7 crystals whose lowest mode was at 20i to 73i cm⁻¹, VASP's lay within 9 cm⁻¹ of it."}, "notes": ["The force constants are from frozen waves at 10 distinct wavevectors, on a superlattice that is at least 11 Å across.", "The LO–TO splitting is from Born charges and ε∞ found by perturbation theory in our DFT code with r²SCAN.", "The optical frequencies at Γ are without the shift of the longitudinal modes.", "The zone's boundary is listed only where a wave doubles the cell.", "The dispersion's lines are in the reciprocal axes of the conventional cell, and run from Γ up to the wave that doubles the primitive cell. At ζ = 0 the longitudinal modes have their shift for that direction.", "A negative frequency is an imaginary one.", "Wavevectors q are in the reciprocal axes of the conventional cell.", "The vibrations are calculated without spin–orbit coupling, which can shift them with such heavy atoms.", "The remaining notes are on the crystal's structure and ground state.", "A real form can lie above another if it is made at high pressure or temperature. DFT can also misrank two forms, as r²SCAN puts rutile above anatase, and hcp Co above bcc.", "With spin–orbit coupling a gap in r²SCAN is usually too narrow, so it needn't be nearer the real one than the gap without."], "caution": "Some of these results are doubtful; see the notes after them.", "structure": {"cell": {"a": 3.936, "c": 24.772}, "sites": [["Ba", "2a", 0, 0, 0], ["Bi", "4e", 0, 0, 0.2013], ["Ta", "4e", 0, 0, 0.411], ["O", "2b", 0, 0, 0.5], ["O", "4d", 0, 0.5, 0.25], ["O", "4e", 0, 0, 0.3357], ["O", "8g", 0, 0.5, 0.0816]], "relaxed_in": "r²SCAN", "starting_structure": "a calculated one from the Materials Project"}, "values": {"has_imaginary_modes": true, "most_imaginary_frequency_cm-1": -82, "most_imaginary_at": "q = (1/2, 1/2, 0)", "highest_frequency_cm-1": 937, "optical_frequencies_at_gamma_cm-1": [-58, -58, 27, 27, 52, 80, 80, 117, 126, 126, 129, 129, 151, 160, 193, 193, 202, 202, 221, 221, 261, 274, 295, 309, 309, 333, 333, 420, 429, 449, 450, 450, 541, 581, 581, 590, 590, 742, 790], "highest_longitudinal_frequency_at_gamma_cm-1": 791, "frequencies_at_zone_boundary_cm-1": {"q = (1/2, 1/2, 0)": [-82, -73, -18, 57, 97, 98, 102, 103, 116, 119, 128, 133, 137, 140, 168, 170, 178, 235, 235, 276, 276, 281, 282, 311, 315, 341, 344, 346, 364, 366, 419, 419, 434, 451, 498, 499, 639, 645, 670, 671, 931, 937], "q = (0, 0, 1)": [-45, -45, -38, -38, 48, 50, 50, 55, 73, 73, 126, 127, 127, 141, 141, 149, 160, 174, 174, 212, 212, 215, 215, 274, 295, 320, 320, 325, 325, 420, 424, 429, 450, 450, 531, 562, 581, 581, 590, 590, 789, 792], "q = (1/2, 0, 1/2)": [44, 44, 44, 55, 78, 84, 92, 93, 98, 105, 115, 130, 135, 144, 181, 184, 194, 229, 237, 238, 266, 325, 331, 338, 339, 341, 354, 359, 401, 401, 402, 406, 426, 466, 467, 479, 557, 568, 666, 668, 876, 884]}, "dispersion_cm-1": {"(ζ, 0, 0)": {"ζ = 0": [-58, 0, 0, 0, 12, 27, 27, 52, 80, 80, 117, 126, 126, 129, 151, 160, 189, 193, 193, 202, 221, 221, 261, 274, 295, 303, 309, 311, 333, 420, 429, 436, 449, 450, 450, 541, 581, 581, 590, 742, 746, 790], "ζ = 1/2": [44, 44, 47, 52, 78, 84, 93, 93, 99, 104, 115, 129, 136, 144, 181, 184, 194, 229, 237, 238, 266, 325, 331, 338, 339, 341, 354, 359, 401, 401, 402, 406, 426, 466, 467, 479, 557, 568, 666, 668, 876, 884], "ζ = 1": [-45, -45, -38, -38, 48, 50, 50, 55, 73, 73, 126, 127, 127, 141, 141, 149, 160, 174, 174, 212, 212, 215, 215, 274, 295, 320, 320, 325, 325, 420, 424, 429, 450, 450, 531, 562, 581, 581, 590, 590, 789, 792]}, "(ζ, ζ, 0)": {"ζ = 0": [-58, 0, 0, 0, 12, 27, 27, 52, 80, 80, 117, 126, 126, 129, 151, 160, 189, 193, 193, 202, 221, 221, 261, 274, 295, 303, 309, 311, 333, 420, 429, 436, 449, 450, 450, 541, 581, 581, 590, 742, 746, 790], "ζ = 1/4": [-56, 40, 55, 61, 61, 70, 99, 103, 121, 130, 133, 147, 148, 156, 171, 187, 188, 208, 216, 232, 245, 260, 268, 294, 313, 330, 377, 384, 386, 391, 399, 405, 433, 447, 467, 504, 617, 624, 665, 683, 865, 883], "ζ = 1/2": [-82, -73, -18, 57, 97, 98, 102, 103, 116, 119, 128, 133, 137, 140, 168, 170, 178, 235, 235, 276, 276, 281, 282, 311, 315, 341, 344, 346, 364, 366, 419, 419, 434, 451, 498, 499, 639, 645, 670, 671, 931, 937]}, "(0, 0, ζ)": {"ζ = 0": [-58, -58, 0, 0, 0, 27, 27, 80, 80, 82, 117, 126, 126, 129, 129, 152, 160, 193, 193, 202, 202, 221, 221, 274, 295, 309, 309, 333, 333, 420, 424, 429, 450, 450, 531, 562, 581, 581, 590, 590, 790, 791], "ζ = 1/2": [-53, -53, -27, -27, 26, 40, 40, 73, 77, 77, 122, 127, 127, 134, 134, 150, 160, 183, 183, 207, 207, 218, 218, 274, 295, 313, 313, 330, 330, 420, 424, 429, 450, 450, 531, 562, 581, 581, 590, 590, 790, 791], "ζ = 1": [-45, -45, -38, -38, 48, 50, 50, 55, 73, 73, 126, 127, 127, 141, 141, 149, 160, 174, 174, 212, 212, 215, 215, 274, 295, 320, 320, 325, 325, 420, 424, 429, 450, 450, 531, 562, 581, 581, 590, 590, 789, 792]}}, "density_of_states": {"bin_width_cm-1": 50, "percent_of_modes": [4, 9, 15, 9, 7, 6, 9, 7, 8, 6, 1, 2, 3, 4, 0, 0, 1, 2, 1], "percent_imaginary": 3.1}, "mean_frequency_cm-1": null, "zero_point_energy_meV_per_atom": null, "vibrational_entropy_J_per_K_mol_atoms": null, "isochoric_heat_capacity_J_per_K_mol_atoms": null}, "ground_state": {"method": "r²SCAN", "program": "our DFT code", "energy_above_hull_meV_per_atom": 17, "magnetic_order": "none"}, "notes_on_the_results": {"notes": ["There are imaginary modes at 8 of the 10 wavevectors that were calculated. The lowest calculated mode is 82i cm⁻¹ at q = (1/2, 1/2, 0). It has 57% of its kinetic energy on Bi and 42% on O, and moves the atoms mostly perpendicular to c. O moves furthest. So the crystal would distort at 0 K, unless zero-point motion prevents it. Heat can make such a structure stable, which harmonic phonons can't show.", "The sums over the modes don't count as values, since they need every mode to be real. With every imaginary mode, which is 3.1% of all, taken as a real one of the same size, the sums over the zone give a mean frequency of 303 cm⁻¹, a zero-point energy of 56.4 meV per atom, and at 298 K an entropy of 25.9 and a heat capacity of 20.2 J/(K·mol of atoms).", "The remaining notes are on the crystal's structure and ground state.", "The crystal lies 17 meV per atom above another structure of this formula, one built by analogy with a form of BaBi₂Nb₂O₉, in space group Cmc2_1.", "Without spin–orbit coupling, a wide gap in r²SCAN of an oxide of Bi is typically within about 10% of the measured edge of absorption."]}, "run_times": {"this_property": ["Our DFT code, r²SCAN single point (14 atoms, 256 k-points): 16 s on 4 vCPUs (AMD EPYC).", "Our DFT code, r²SCAN single point, 86 runs: from 14 s (14 atoms, 256 k-points) to 3.2 min (56 atoms, 64 k-points) on 16 vCPUs, summing to 1.7 h.", "Our DFT code, r²SCAN DFPT permittivity and Born charges with their ground state (14 atoms, 100 k-points, further k-points of its own for the field's response): 14 s on 16 vCPUs (AMD EPYC).", "phonopy, phonon spectrum and thermal properties from given force constants (14 atoms): 4 s on 4 vCPUs (AMD EPYC).", "phonopy, phonon density of states from given force constants (14 atoms): 3 s on 4 vCPUs (AMD EPYC).", "phonopy, phonon dispersion from given force constants (14 atoms): 1 s on 4 vCPUs (AMD EPYC).", "Together these used 28 vCPU-hours."]}}